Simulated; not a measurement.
{"formula": "MgZnSe2", "space_group": "Pmn2_1", "property": "surface energy and band edges", "of": {"face": "(0 1 0)", "termination": "ZnSe, with MgSe at 2.05 Å beneath it as cut"}, "method": {"name": "r²SCAN+rVV10 on a slab, with HSE06 for the band edges that are marked so", "program": "dft", "known_error": "In our tests on ten faces, ionisation energies were on average 0.4 eV off in HSE06 and 0.8 in r²SCAN, and up to 1.1 and 1.7 too low (MgO), and seven faces' affinities 0.3 and 0.4 eV off on average, and up to 0.9 and 1.2; the surface energy is untested."}, "notes": ["The cut breaks 8.5 Zn–Se (2.45 Å) bonds per nm², for the two new faces together.", "The slab is bare and stoichiometric. A learned potential (PET-OMat) chose its cut and starting positions, from which r²SCAN+rVV10 relaxed it, with its middle held. A reconstruction may have been missed.", "The remaining notes are on the crystal's structure and ground state.", "The gap in r²SCAN+rVV10 is typically 20 to 30% too narrow, by our tests."], "structure": {"cell": {"a": 4.08, "b": 8.203, "c": 5.783}, "sites": [["Mg", "2a", 0, 0.1315, 0], ["Zn", "2a", 0, 0.6188, 0.004], ["Se", "2a", 0, 0.3832, 0.264], ["Se", "2a", 0, 0.8679, 0.2374]], "relaxed_in": "r²SCAN+rVV10", "starting_structure": "a calculated one from the Alexandria database", "slab": {"atoms": 24, "thickness_A": 24.6, "surface_cell": {"a": 4.08, "b": 5.78, "gamma": 90.0}}}, "values": {"surface_energy_J_per_m2": 0.54, "ionisation_energy_eV": 6.46, "electron_affinity_eV": 3.98, "ionisation_energy_hse06_eV": 6.79, "electron_affinity_hse06_eV": 3.81, "gap_at_face_eV": 2.49, "tensile_surface_stress_averaged_over_directions_N_per_m": 0.1, "outer_atoms_move_out_from_slab_middle_A": {"Zn": -0.5, "Se": 0.14}}, "ground_state": {"method": "r²SCAN+rVV10", "program": "dft", "energy_above_hull_meV_per_atom": 25, "magnetic_order": "none"}, "run_times": {"this_property": ["The learned potential PET-OMat, first guess at the structure, which DFT may not use (8 atoms): 8 s on 4 vCPUs (Intel Xeon).", "The learned potential PET-OMat, screening and relaxations of candidate slabs, 3 runs (at most 128 atoms): from 27 s (1 face) to 2.9 min (13 faces) on 16 vCPUs (Intel Xeon), summing to 4.0 min.", "r²SCAN+rVV10 relaxation in a fixed cell, 3 runs (cell with vacuum): from 31 s (24 atoms, 6 k-points, 4 steps) to 51 s (24 atoms, 12 k-points, 5 steps) on 4 vCPUs, summing to 1.9 min.", "r²SCAN+rVV10 relaxation in a fixed cell, 2 runs (cell with vacuum): 38 s (40 atoms, 6 k-points, 5 steps) and 54 s (64 atoms, 4 k-points, 4 steps) on 16 vCPUs (AMD EPYC).", "r²SCAN+rVV10 relaxation in a fixed cell (40 atoms, 4 k-points, cell with vacuum, 4 steps): 5 s on one H100 GPU.", "r²SCAN+rVV10 single point, 9 runs: from 6 s (8 atoms, 48 k-points) to 48 s (24 atoms, 20 k-points, cell with vacuum) on 4 vCPUs, summing to 3.6 min.", "r²SCAN+rVV10 single point, 4 runs (cell with vacuum): from 21 s (40 atoms, 4 k-points) to 38 s (64 atoms, 4 k-points) on 16 vCPUs (AMD EPYC), summing to 2.0 min.", "r²SCAN+rVV10 single point with band energies, 3 runs (cell with vacuum): from 48 s (24 atoms, 20 k-points, bands at 33 k-points) to 1.8 min (64 atoms, 4 k-points, bands at 14 k-points) on 16 vCPUs (AMD EPYC), summing to 3.7 min.", "r²SCAN+rVV10 single point with band energies, 2 runs (8 atoms, bands at 1 k-point): 7 s (32 k-points) and 8 s (64 k-points) on 4 vCPUs (Intel Xeon 6975P-C).", "HSE06 single point (8 atoms, 64 k-points): 21 s on 16 vCPUs (Intel Xeon).", "HSE06 single point, 3 runs (cell with vacuum): from 1.9 min (16 atoms, 9 k-points) to 23 min (40 atoms, 4 k-points) on 16 vCPUs (AMD EPYC), summing to 31 min.", "Together these used 12 vCPU-hours and 5 s of an H100.", "These runs were for 3 cuts of its faces together."]}}